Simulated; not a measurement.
{"formula": "YRh", "space_group": "Pm-3m", "property": "relaxed structure and ground state", "method": {"name": "r²SCAN", "program": "ABINIT 10.8.3", "in_general": "The crystal is relaxed with density functional theory in ABINIT, a plane-wave PAW code, using r²SCAN, a meta-GGA functional, with spin. DFT starts from a learned potential's guess (PET-MAD or PET-OMat) where that lies near the starting structure, and from the starting structure too where the guess goes far. A few collinear magnetic orders are tried wherever a moment survives, and the relaxation keeps the starting symmetry unless such an order lowers it. All this is at 0 K, for perfectly ordered crystals, without zero-point energy, spin–orbit coupling, a Hubbard U or long-range dispersion forces. ABINIT's PAW files are the JTH set, which was made with PBE."}, "structure": {"cell": {"a": 3.417}, "sites": [["Y", "1a", 0, 0, 0], ["Rh", "1b", 0.5, 0.5, 0.5]], "relaxed_in": "r²SCAN", "starting_structure": "a measured one from the Crystallography Open Database", "before_relaxation": {"space_group": "Pm-3m", "cell": {"a": 3.407}, "sites": [["Y", "1a", 0, 0, 0], ["Rh", "1b", 0.5, 0.5, 0.5]]}}, "values": {"volume_Å3_per_atom": 19.95, "density_g_per_cm3": 7.98, "formation_energy_eV_per_atom": -0.881, "band_gap_eV": 0.0, "magnetic_order": "none"}, "measured": ["Measured at an unlisted temperature: a = 3.407 Å (Dwight et al., Acta Crystallographica 18, 835, 1965; COD 2310893). The relaxed volume is 0.9% larger."], "notes_on_the_results": {"notes": ["Relaxed YRh: space group Pm-3m, 2 atoms in the primitive cell, 19.95 Å³ per atom, 7.98 g/cm³", "Neighbours: Y has 8 Rh at 2.96 Å and 6 Y at 3.42 Å. Rh has 8 Y at 2.96 Å and 6 Rh at 3.42 Å.", "Formation energy: −0.881 eV per atom, from hcp Y (space group P6_3/mmc, ferromagnetic in r²SCAN, unlike the real metal; the moments lower it by about 40 meV per atom) and fcc Rh (space group Fm-3m).", "Magnetism: no moments. No lower state came from starting with parallel spins. The first, coarse run had moments, which died in the relaxation.", "Band gap (r²SCAN): none, so it is a metal. The density of states at the Fermi level, averaged over about 0.1 eV, is 0.43 per eV per atom."]}, "run_times": {"this_calculation": ["ABINIT, r²SCAN single point, 3 runs (2 atoms, light settings): from 40 s (108 k-points, spin-polarised) to 86 s (11×11×11 k-mesh, spin-polarised) on 16 vCPUs, summing to 2.8 min.", "The learned potential PET-OMat, finite-difference Hessian to precondition DFT's relaxation, 3 runs (2 atoms): 8 to 10 s each on 4 vCPUs (Intel Xeon), summing to 28 s.", "ABINIT, r²SCAN relaxation, 3 runs (2 atoms, 2 steps): from 82 s (2,916 k-points) to 4.0 min (1,372 k-points, spin-polarised) on 16 vCPUs (AMD EPYC), summing to 8.1 min.", "ABINIT, r²SCAN single point with band energies (2 atoms, 1,024 k-points, bands at 118 k-points): 57 s on 16 vCPUs (AMD EPYC).", "Together these used 3.2 vCPU-hours."]}}